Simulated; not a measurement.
{"formula": "Ta2O5", "space_group": "C2/m", "property": "large polarons", "method": {"name": "r²SCAN+rVV10, by Fröhlich's model and Feynman's solution of it, from the band masses, the Born charges and the vibrations at Γ, with the response to a field in r²SCAN", "program": "dft", "known_error": "In our tests on six simple semiconductors and halides, the electrons' coupling lay within 20% of the value that follows from measurements in five (listed by Devreese, arXiv:cond-mat/0004497) and was half of it in CuCl (whose measured phonon we took from memory), and holes, edges of d or f bands and compounds of Pb, Bi or Po weren't tested."}, "notes": ["Spin–orbit coupling is left out. Where an edge is made of the levels of Ta, other than s levels, it can change that carrier's mass severalfold, and the other values change with the mass.", "Masses are in electron masses, at the polar phonons' energy from each band edge, and α is the Fröhlich coupling. The model leaves out short-range forces, which can trap a carrier whatever its α.", "Here k is in the reciprocal vectors of the cell that is given.", "The remaining notes are on the crystal's structure and ground state.", "The gap in r²SCAN+rVV10 is typically 20 to 30% too narrow, by our tests."], "caution": "The crystal's structure or ground state is in some doubt; see the notes after the results.", "values": {"electron_frohlich_coupling": 2.07, "electron_polaron_binding_meV": 174, "electron_polaron_mass_m_e": 0.93, "hole_frohlich_coupling": null, "hole_polaron_binding_meV": null, "hole_polaron_mass_m_e": null, "mean_longitudinal_polar_phonon_meV": 83}, "structure": {"cell": {"a": 38.951, "b": 3.83, "c": 3.868, "beta": 90.11}, "sites": [["Ta", "4i", 0.0487, 0, 0.0242], ["Ta", "4i", 0.2847, 0, 0.0279], ["Ta", "4i", 0.382, 0, 0.0299], ["O", "2a", 0, 0, 0], ["O", "4i", 0.0499, 0, 0.5059], ["O", "4i", 0.1049, 0, 0.9948], ["O", "4i", 0.2284, 0, 0.9971], ["O", "4i", 0.2834, 0, 0.51], ["O", "4i", 0.3333, 0, 0.0074], ["O", "4i", 0.3832, 0, 0.5119], ["O", "4i", 0.4383, 0, 0.0009]], "relaxed_in": "r²SCAN+rVV10", "starting_structure": "a calculated one from the Materials Project"}, "ground_state": {"method": "r²SCAN+rVV10", "program": "dft", "energy_above_hull_meV_per_atom": 34, "magnetic_order": "none"}, "notes_on_the_results": {"notes": ["ε∞ is 4.74 and ε₀ is 43.7, and 1/ε∞ − 1/ε₀, as a mean over directions, is 0.189. The longitudinal polar modes that screen most lie between 38 and 123 meV. One mean stands for them only roughly.", "Electrons, at the zone-boundary point k = (1, 0, 0): the conductivity mass is 0.51, and α uses ⟨√m⟩² = 0.67. Summed over the polar modes, α is 2.07, and with a mean phonon of 82 meV the length √(ħ/2mω) is 8.4 Å. The polaron is bound by 174 meV, and its mass is 0.93. With the band's anisotropy, the coupling is taken to add to the polaron's mass as α = 2.91 would in a round band. By direction and band, the masses run from about 0.29 to 7.5 or more, so one mass stands for them only roughly. Another valley at a point near k = (1, 0.23, 0), 0.13 eV further from the gap, is left out.", "Holes, at the zone-boundary point k = (0.5, 0.5, −0.5): their bands are flat in some direction, so they have no mass, and the model doesn't apply.", "The remaining notes are on the crystal's structure and ground state.", "The crystal's relaxation began in space group C2 with 21 atoms in the primitive cell, and ended within 0.03 Å of the higher symmetry of space group C2/m.", "The crystal's strongest bonds, judged by their lengths, formed layers before its relaxation, and now form a three-dimensional network.", "The crystal lies 34 meV per atom above another structure of this formula, one built by analogy with a form of Nb₂O₅, in space group C2/c."]}, "run_times": {"this_property": ["r²SCAN+rVV10 finite-difference Γ-point phonons with their ground state (21 atoms, 49 k-points): 2.7 min on 16 vCPUs (AMD EPYC).", "r²SCAN DFPT permittivity and Born charges with their ground state (21 atoms, 49 k-points, further k-points of its own for the field's response): 20 s on 16 vCPUs (AMD EPYC).", "r²SCAN+rVV10 single point with band energies, 5 runs (21 atoms, 49 k-points): from 5 s (bands at 9 k-points) to 88 s (bands at 189 k-points) on 16 vCPUs, summing to 2.0 min.", "Together these used 80 vCPU-minutes."]}}